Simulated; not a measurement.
{"formula": "BaMnGe2Cl8", "space_group": "P-1", "property": "magnetocrystalline anisotropy and orbital moments", "method": {"name": "r²SCAN with spin–orbit coupling, in the projected form, by second variation", "program": "dft", "known_error": "On insulators with first-row d³ or high-spin d⁵ ions in our tests, it missed the measured anisotropy by up to 0.35 meV per magnetic atom. On eight of those in the DFT code, second variation missed by up to 0.13 meV, which was half of that crystal's measured value, and gave the wrong sign for one with a tiny anisotropy. r²SCAN has no unique form for spins that can tilt. On 60 random magnets with small cells, in the DFT code but with older PAW data and coarser k-meshes, the spin–orbit part in its multicollinear form, which we trust less, differed from the projected form's by a median of 21%, and had the other sign for 6. In the projected form, second variation came within 10% of self-consistent runs for 56 of the 58 of those that had both."}, "notes": ["These values belong to the calculated collinear order, which may well not be the real one, and another order would have others.", "The anisotropy is for 0 K, and includes the dipolar energy. We haven't tested the orbital moments against measurements.", "An element's sites are numbered as they come in the structure.", "The remaining notes are on the crystal's structure and ground state.", "In our tests on five chlorides and bromides, the gap in r²SCAN with a U was up to 1.5 eV too narrow.", "r²SCAN+U+rVV10 can choose the wrong magnetic order, or give one to a crystal that really has none."], "caution": "Some of these results are doubtful; see the notes after them.", "structure": {"cell": {"a": 5.705, "b": 7.313, "c": 8.251, "alpha": 81.71, "beta": 84.59, "gamma": 72.38}, "sites": [["Ba", "1a", 0, 0, 0], ["Mn", "1b", 0, 0, 0.5], ["Ge", "2i", 0.4012, 0.3475, 0.6736], ["Cl", "2i", 0.0023, 0.2903, 0.6682], ["Cl", "2i", 0.2078, 0.7518, 0.7165], ["Cl", "2i", 0.3743, 0.9975, 0.3184], ["Cl", "2i", 0.3875, 0.2935, 0.9567]], "relaxed_in": "r²SCAN+U+rVV10 (U = 1.7 eV on Mn)", "starting_structure": "a calculated one from the Alexandria database"}, "values": {"anisotropy_constant_MJ_per_m3": 0.0066, "anisotropy_energy_meV_per_magnetic_atom": 0.013, "easy_axis": "[0.29 1 0.27]", "hard_axis": "[0.29 −0.59 1]", "direction_is_clear_of_the_known_error": false, "spin_magnetisation_T": 0.18, "orbital_moments_μB": {"spins along [0.29 1 0.27]": {"Mn": 0.006}, "spins along [1 −0.30 −0.19]": {"Mn": 0.004}}}, "ground_state": {"method": "r²SCAN+U+rVV10", "program": "dft", "energy_above_hull_meV_per_atom": 58, "magnetic_order": "ferromagnetic", "kind_of_order_is_decided_in_this_method": false}, "notes_on_the_results": {"notes": ["Spin–orbit coupling is added to the collinear state by second variation. In r²SCAN the spin moments within atomic spheres are Mn 4.40, Cl2 0.04, Cl3 0.03 μB. This calculation leaves out the U, so its moments and gap differ from the ground state's. Without spin–orbit coupling, and on a rough k-mesh, the gap is about 2.8 eV.", "The easiest direction comes out as [0.29 1 0.27]. Spins along [1 −0.30 −0.19] cost 0.0133 meV per magnetic atom more, and along [0.29 −0.59 1], the hardest, 0.0761. The barrier between the first two is K = 0.0066 MJ/m³, to within about 0.0001 from the k-points and their smearing. K is less than semilocal functionals usually miss by in an insulator, so which direction is easier isn't settled.", "In meV per magnetic atom, the energy along [1 −0.30 −0.19] less that along [0.29 1 0.27] is made of +0.0196 from spin–orbit coupling in second variation and −0.0063 from the dipolar fields between the atoms (without a sample's shape). Half the change in each element's spin–orbit energy is Ba +0.0000, Mn +0.0012, Ge −0.0010, Cl +0.0187. That splits what two elements cause together equally between them, and would add up to the first part if second order were exact.", "Orbital moments are means over a site's atoms, projected on orthogonalised (Löwdin) atomic orbitals, in second variation, and positive where parallel to the atom's spin.", "The anisotropy field 2|K|/M would be 0.092 T and the hardness 0.51, but no field, magnetic hardness or energy product is given as a value, since K's sign isn't settled.", "The dipolar part is summed over the spin density of the run without spin–orbit coupling. It leaves out each atom's field on itself, taking an atom to be all the points that lie nearest to it. With touching spheres as the atoms, it would be −0.0024 meV per magnetic atom, in place of −0.0063.", "In its projected form, r²SCAN sees the spin density only along the direction that is being tested, so a tilt of the spins away from that direction has no exchange field.", "The finest k-mesh has 288 points, with a smearing of 0.05 eV. The directions are compared by their free energies at that smearing. The PAW data and the cutoff, of 528 eV, are the defaults of the DFT code.", "The remaining notes are on the crystal's structure and ground state.", "The magnetic order is undecided, since the lowest states are too close to rank with confidence.", "The gap depends on the order: in r²SCAN+U+rVV10 and on the same k-points, another state, with opposed spins and no net moment, has a gap that is 0.05 eV wider."]}, "run_times": {"this_property": ["r²SCAN single point (12 atoms, 36 k-points, spin-polarised): 28 s on 4 vCPUs (Intel Xeon).", "NumPy and SciPy, dipolar sum over the spin density: 12 s on 4 vCPUs (Intel Xeon).", "r²SCAN single point with force-theorem magnetic anisotropy, continued from the converged state (12 atoms, 36 k-points, 288-point k-mesh for the non-self-consistent bands, spin-polarised): 4.3 min on 4 vCPUs (Intel Xeon).", "Together these used 20 vCPU-minutes."]}}